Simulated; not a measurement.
{"formula": "LaZnAl", "space_group": "Imma", "property": "Bader charges", "method": {"name": "r²SCAN, with Bader's analysis of the density", "program": "our DFT code", "known_error": "In our tests on over 100 crystals, our DFT code's and VASP's mean charges of an element differed by 0.01 e in the median, and by about 0.3 e at most, in perchlorates, where our DFT code's match a calculation with all the electrons."}, "notes": ["A Bader charge is not an oxidation state: in a salt it's usually smaller, and in an alloy it also counts how the atoms share the space.", "Our own script averages the atoms' charges, and gives any maximum of the density on a bond between two like atoms of a non-metal or metalloid to those atoms.", "Electrons between the atoms, as in an electride, count as an atom's unless the density has a maximum there."], "caution": "The crystal's structure or ground state is in some doubt; see the notes after the results.", "values": {"mean_charges_e": {"La": 1.09, "Zn": -0.73, "Al": -0.35}, "mean_basin_volumes_Å3": {"La": 23.5, "Zn": 20.7, "Al": 20.4}}, "structure": {"cell": {"a": 5.631, "b": 5.726, "c": 8.024}, "sites": [["La", "4e", 0, 0.25, 0.6314], ["Zn", "4c", 0.25, 0.25, 0.25], ["Al", "4a", 0, 0, 0]], "relaxed_in": "r²SCAN", "starting_structure": "a calculated one from the Alexandria database"}, "ground_state": {"method": "r²SCAN", "program": "our DFT code", "energy_above_hull_meV_per_atom": 27, "magnetic_order": "none"}, "notes_on_the_results": {"notes": ["The remaining notes are on the crystal's structure and ground state.", "Another structure of this formula, one from the Materials Project in space group C2/m, lies 24 meV per atom below the crystal."]}, "run_times": {"this_property": ["Our DFT code, r²SCAN single point with Bader charges (6 atoms, 9×9×9 k-mesh): 27 s on 4 vCPUs (Intel Xeon)."]}}